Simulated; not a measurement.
{"formula": "CdAlSbS", "space_group": "R3m", "property": "quasiparticle band gap", "method": {"name": "G₀W₀ from r²SCAN, without phonons or spin–orbit coupling, but for the values that name the coupling", "program": "dft", "known_error": "In our tests on 16 semiconductors with heavy atoms, none an oxide, G₀W₀ from r²SCAN missed the measured band gap by 0.2 eV on average without spin–orbit coupling, and by 0.13 with it."}, "notes": ["For the gap with spin–orbit coupling, each band edge is moved as the coupling moves it in r²SCAN.", "The DFT code gives the quasiparticle levels, and our own scripts extrapolate them in plane waves and k-points and interpolate them onto a denser mesh of k-points."], "values": {"band_gap_eV": 1.31, "gap_type": "direct", "valence_top_at": "Γ", "conduction_bottom_at": "Γ", "least_direct_gap_eV": 1.31, "numerical_error_eV": 0.06, "quasiparticle_weight_at_valence_top": 0.77, "quasiparticle_weight_at_conduction_bottom": 0.79, "gap_between_the_same_states_in_r²SCAN_eV": 0.68, "gap_between_the_same_states_with_bare_exchange_eV": 5.8, "band_gap_with_spin_orbit_eV": 1.12, "least_direct_gap_with_spin_orbit_eV": 1.12}, "structure": {"cell": {"a": 4.267, "c": 20.548}, "sites": [["Cd", "3a", 0, 0, 0], ["Al", "3a", 0, 0, 0.4883], ["Sb", "3a", 0, 0, 0.8657], ["S", "3a", 0, 0, 0.3769]], "relaxed_in": "r²SCAN+rVV10", "starting_structure": "a calculated one, made by putting other elements into a structure from the Materials Project or the Crystallography Open Database and relaxing it with the learned potential PET-OMat"}, "ground_state": {"method": "r²SCAN+rVV10", "program": "dft", "energy_above_hull_meV_per_atom": 36, "band_gap_eV": 0.64, "band_gap_with_spin_orbit_eV": 0.44, "magnetic_order": "none"}, "notes_on_the_results": {"notes": ["G₀W₀ starts from r²SCAN without rVV10, whose gap on this structure is 0.68 eV.", "On 108 k-points, with the screening and the empty bands cut off at 100 eV, G₀W₀'s gap is an unconverged 1.23 eV. Extrapolating the mesh, from 64 and 108 points, changes that by +0.04 eV. Extrapolating the basis, by runs with harder PAW files and cutoffs of up to 400 eV on a coarser mesh, and by a remainder that is fitted to higher cutoffs in small cells, changes it by +0.04 eV. The numerical error is about ±0.06 eV, mostly from the basis."]}, "run_times": {"this_property": ["G₀W₀@r²SCAN quasiparticle energies with their ground state, 6 runs (4 atoms): from 4 s (4 k-points, 267 bands, 100 eV screening cutoff) to 29 s (4 k-points, 1,991 bands, 400 eV screening cutoff) on 4 vCPUs (AMD EPYC), summing to 83 s.", "r²SCAN+rVV10 single point with band energies (4 atoms, 242 k-points, bands at 22 k-points): 5 s on 4 vCPUs (AMD EPYC 9R45).", "r²SCAN single point, 2 runs (4 atoms): 5 s (108 k-points) and 8 s (392 k-points) on 4 vCPUs.", "r²SCAN single point with band energies, 4 runs (4 atoms, 242 k-points): from 4 s (bands at 12 k-points) to 12 s (bands at 150 k-points) on 4 vCPUs, summing to 28 s.", "r²SCAN+SOC single point with band energies (4 atoms, 196 k-points, with a search for the band edges over many further k-points): 9 s on 4 vCPUs (AMD EPYC 9R45).", "Together these used 9.2 vCPU-minutes."]}}